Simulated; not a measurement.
{"formula": "YCo4In", "space_group": "F-43m", "property": "orbital make-up of the electronic states", "method": {"name": "r²SCAN, with Löwdin's projections of the states", "program": "our DFT code", "known_error": "In our tests on 61 crystals, our DFT code and VASP agreed within 0.05 eV on a centre and 1 point on a share nine times in ten, but another choice of orbitals often changes a share by 10 to 60% of itself, and typically moves a centre by 0.1 eV, or by 0.3 for an early metal's d and 0.7 for a metal's p."}, "notes": ["Our DFT code projects the states on free atoms' orbitals, made orthogonal by Löwdin's method, and our own script averages over energy, so counts and shares are approximate.", "A shell's centre is the mean energy of the middle 80% of its filled states, over all its element's atoms, and its marks are the means around their 10% and 90% points. Its count includes its share of the bonds, so a formally empty shell has one too.", "Energies are from the Fermi level, and states are counted down to −12 eV, or −17 for Y 4d, In 5s and In 5p. A shell may have gaps between its marks, so its centre is a mean and needn't be a level. Weight in a distant band can pull a mark far out, and the centre too.", "Densities of states are of both spins, and are converged to about 5%, except beside narrow peaks and in dips. Those at the Fermi level are averaged over about 0.1 eV, so beside a steep edge they take in its tail.", "The rest of the states lies in shells that aren't named, such as most elements' outer s, or in no orbital, as between the atoms. Most metals' empty p shells aren't projected on, so their neighbours' counts and shares take in part of that weight.", "The d shell of Y is wide enough to take in part of the neighbours' states, so its weight in the filled states and at the Fermi level can be too high.", "These states are calculated without spin–orbit coupling, which would split In 5p.", "The remaining notes are on the crystal's structure and ground state.", "r²SCAN puts the magnetic metals Cr, Fe and Co too low in energy beside many of their compounds, so one that has been made can seem unstable, most of all where that element is among its competing phases.", "r²SCAN can give a metal moments that are too large, or that the real one lacks, and can choose the wrong order."], "values": {"filled_shells": {"Y 4d": {"electrons_per_atom": 2.5, "centre_eV": -2.77, "lower_mark_eV": -5.9, "upper_mark_eV": -0.6}, "Co 3d": {"electrons_per_atom": 7.7, "centre_eV": -2.66, "lower_mark_eV": -4.3, "upper_mark_eV": -0.9}, "In 5s": {"electrons_per_atom": 1.2, "centre_eV": -6.59, "lower_mark_eV": -8.2, "upper_mark_eV": -2.7}, "In 5p": {"electrons_per_atom": 2.6, "centre_eV": -3.22, "lower_mark_eV": -5.8, "upper_mark_eV": -0.6}}, "states_at_the_fermi_level_per_eV_per_atom": 1.15, "mean_states_per_eV_per_atom_in_ranges_from_the_fermi_level": {"−1.5 to 0 eV": 0.87, "−0.3 to 0 eV": 0.74, "0 to 0.3 eV": 1.36, "0 to 1.5 eV": 0.86}, "shares_at_the_fermi_level_percent": {"Co 3d": 78, "In 5p": 8, "Y 4d": 6, "the rest": 8}, "states_at_the_fermi_level_per_eV_per_atom_of_its_element": {"Y 4d": 0.38, "Co 3d": 1.34, "In 5s": 0.028, "In 5p": 0.56}}, "structure": {"cell": {"a": 7.088}, "sites": [["Y", "4a", 0, 0, 0], ["Co", "16e", 0.6259, 0.6259, 0.6259], ["In", "4c", 0.25, 0.25, 0.25]], "relaxed_in": "r²SCAN", "starting_structure": "a calculated one from the Alexandria database"}, "ground_state": {"method": "r²SCAN", "program": "our DFT code", "energy_above_hull_meV_per_atom": 115, "magnetic_order": "ferromagnetic"}, "notes_on_the_results": {"notes": ["Within 1.5 eV of the Fermi level the density of states, per eV and atom and averaged over about 0.1 eV, is highest (1.56) at −1.45 eV. Within 1.5 eV of the Fermi level it is lowest (0.45) at +1.40 eV."]}, "run_times": {"this_property": ["Our DFT code, r²SCAN single point with density of states (6 atoms, 9×9×9 k-mesh, 16×16×16 k-mesh for the density of states, spin-polarised): 2.4 min on 4 vCPUs (Intel Xeon)."]}}